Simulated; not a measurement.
{"formula": "Ba2PdTeO6", "space_group": "C2/m", "property": "band gap", "method": {"name": "HSE06, without phonons or spin–orbit coupling", "program": "dft", "known_error": "In our one test on a magnet of a 4d or 5d metal HSE06's gap was about 2 eV wider than the measured one, and in 44 magnetic insulators of 3d metals it missed by 0.7 eV on average."}, "notes": ["Whether the gap is direct is judged in the zone of the magnetic cell, which is twice as large as the crystal's primitive cell and folds its bands.", "Spin–orbit coupling, which is left out, may change this gap.", "The remaining notes are on the crystal's structure and ground state.", "r²SCAN can choose the wrong magnetic order, or give one to a crystal that really has none."], "values": {"band_gap_eV": 2.42, "gap_type": "indirect", "least_direct_gap_eV": 2.59, "band_gap_with_spin_orbit_eV": null}, "structure": {"cell": {"a": 10.289, "b": 5.895, "c": 10.599, "beta": 111.39}, "sites": [["Ba", "4i", 0.1272, 0, 0.3828], ["Ba", "4i", 0.2729, 0, 0.8452], ["Pd", "4i", 0.4143, 0, 0.214], ["Te", "2a", 0, 0, 0], ["Te", "2d", 0, 0.5, 0.5], ["O", "4i", 0.2023, 0, 0.0623], ["O", "4i", 0.3803, 0, 0.6043], ["O", "8j", 0.0088, 0.2274, 0.135], ["O", "8j", 0.1148, 0.2702, 0.6219]], "relaxed_in": "r²SCAN", "starting_structure": "a calculated one from the Alexandria database"}, "ground_state": {"method": "r²SCAN", "program": "dft", "energy_above_hull_meV_per_atom": 62, "band_gap_eV": 1.13, "band_gap_with_spin_orbit_eV": 1.11, "magnetic_order": "antiferromagnetic"}, "notes_on_the_results": {"notes": ["HSE06 with spin–orbit coupling isn't set up here for magnets. The change that the coupling makes in r²SCAN would leave a gap of 2.41 eV, but what it does to this partly filled shell there needn't hold in HSE06.", "The remaining notes are on the crystal's structure and ground state.", "The crystal's relaxation began in space group R-3m with 20 atoms in the primitive cell, and didn't keep that symmetry."]}, "run_times": {"this_property": ["HSE06 single point with band energies (40 atoms, 12 k-points, bands at 8 k-points, spin-polarised): 74 s on 32 vCPUs (AMD EPYC)."]}}